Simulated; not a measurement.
{"formula": "Ca2La4Sb3N2", "space_group": "I4/mmm", "property": "plasma frequency and Fermi velocity", "method": {"name": "r²SCAN+rVV10", "program": "The DFT code and BoltzTraP2 26.3.1", "known_error": "In our tests on 28 metals, its plasma frequencies missed the measured ones by 13% in the median and were mostly too high, most of all in the magnets Fe and FeSn, at 1.7 and 2.6 times the measured."}, "notes": ["BoltzTraP2 interpolated the bands from 198 irreducible k-points. The sums over the Fermi surface are at 300 K, without spin–orbit coupling. The plasma frequency is Drude's, unscreened. All electrons are taken to have one mean free path λ, which isn't calculated. Correlations that make electrons heavier are left out."], "structure": {"cell": {"a": 4.928, "c": 25.684}, "sites": [["Ca", "4e", 0, 0, 0.3031], ["La", "8g", 0, 0.5, 0.0882], ["Sb", "2a", 0, 0, 0], ["Sb", "4e", 0, 0, 0.1793], ["N", "4e", 0, 0, 0.3956]], "relaxed_in": "r²SCAN+rVV10", "starting_structure": "a calculated one from the Alexandria database"}, "values": {"plasma_frequency_eV": 1.84, "rms_fermi_velocity_1e5_m_per_s": 3.59, "resistivity_times_mean_free_path_1e-16_ohm_m2": 55.9, "lowest_plasma_frequency_eV": 0.51, "highest_plasma_frequency_eV": 2.23, "resistivity_times_mean_free_path_along_best_axis_1e-16_ohm_m2": 38.3, "resistivity_times_mean_free_path_along_worst_axis_1e-16_ohm_m2": 711}, "ground_state": {"method": "r²SCAN+rVV10", "program": "dft", "energy_above_hull_meV_per_atom": 93, "magnetic_order": "none"}, "notes_on_the_results": {"notes": ["The plasma frequency is 2.23 eV in the ab plane and 0.51 along c, with a root mean square of 1.84. On their own k-mesh, these sums have 0.29 states per eV and atom at the Fermi level.", "The resistivity times λ is 38.3 × 10⁻¹⁶ Ω m² in the ab plane and 711 along c, with a harmonic mean of 55.9."]}, "run_times": {"this_property": ["r²SCAN+rVV10 single point with band energies, 5 runs (11 atoms, 144 k-points): from 9 s (bands at 35 k-points) to 38 s (bands at 320 k-points) on 16 vCPUs (AMD EPYC), summing to 1.7 min.", "BoltzTraP2, band interpolation and Boltzmann transport, 3 runs (11 atoms, 3 bands): from 2 s (35 irreducible k-points) to 2 s (198 irreducible k-points) on 4 vCPUs (Intel Xeon), summing to 6 s.", "Together these used 28 vCPU-minutes."]}}